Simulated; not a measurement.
{"formula": "AgMgGaSe3", "space_group": "Cm", "property": "point defect", "of": {"defect": "interstitial H"}, "method": {"name": "r²SCAN+rVV10 supercell at one k-point, searched from several starting structures in PBEsol, corrected for its size, and set against HSE06's band edges", "program": "VASP 6.6.1, with our DFT code for the band edges and the permittivity, and pydefect 0.10.1 for the correction", "known_error": "Hydrogen's levels were 0.07 eV from measured ones on average in eight semiconductors; formation energies were 0.5 eV off for Schottky and Frenkel pairs, nearly all in halides, and a like calculation of neutral oxygen vacancies was 0.8 eV off."}, "notes": ["Charges from +1 to −1 were calculated, in a supercell of 48 atoms whose images lie 10.1 Å apart. There, at one mean-value k-point, away from Γ, VASP relaxed twelve defect structures with PBEsol, and then, with r²SCAN+rVV10, the best at each charge that the defect held. A relaxation stops, often at its first step in the second functional, once it is predicted to gain under 4 meV more in the first or 8 meV in the second, and that gain is counted. One that runs out of steps may have up to 50 meV left. The size correction (after Kumagai and Oba) uses a static permittivity of 8.3 to 9.9 by axis.", "H₂ is taken as no richer than at 1000 K and 1 bar, and all else is at 0 K.", "Only its likeliest places were calculated, so a lower one may have been missed. Only the nearest neighbours are listed, so longer bonds may be left out.", "The remaining notes are on the crystal's structure and ground state.", "r²SCAN+rVV10 puts Cu's and Ag's filled d levels too high, so such a compound's gap is typically 0.6 to 1.1 eV too narrow, and can close."], "values": {"host_band_gap_eV": 1.3, "stable_charges": [1, -1], "transition_levels": [{"charges": "+1/-1", "above_valence_band_eV": 0.95, "below_conduction_band_eV": 0.35}], "formation_energy_with_fermi_level_at_valence_band_top_eV": {"+1": 0.8, "-1": 2.7}, "formation_energy_with_fermi_level_in_mid_gap_eV": 1.45, "growth_for_these_energies": {"favours_the_defect": "most", "chemical_potentials_from_elements_at_0_K_eV": {"H": -0.71}, "in_equilibrium_with": ["H₂ gas at 1000 K and 1 bar"]}}, "structure": {"cell": {"a": 13.7, "b": 4.051, "c": 6.013, "beta": 115.65}, "sites": [["Ag", "2a", 0, 0, 0], ["Mg", "2a", 0.3271, 0, 0.3167], ["Ga", "2a", 0.6588, 0, 0.6695], ["Se", "2a", 0.1665, 0, 0.4377], ["Se", "2a", 0.4977, 0, 0.7179], ["Se", "2a", 0.8182, 0, 0.0538]], "relaxed_in": "r²SCAN+rVV10", "starting_structure": "a calculated one, made by putting other elements into a structure from the Materials Project or the Crystallography Open Database and relaxing it with the learned potential PET-OMat"}, "ground_state": {"method": "r²SCAN+rVV10", "program": "our DFT code", "energy_above_hull_meV_per_atom": 37, "magnetic_order": "none"}, "notes_on_the_results": {"notes": ["Aligned by the mean electrostatic potential, HSE06's valence-band top lies 0.36 eV below r²SCAN+rVV10's, and its conduction-band bottom 0.22 eV above r²SCAN+rVV10's, whose gap is 0.71 eV with the supercell's settings. Unless it is said below, a deep level stays put while those edges move, so its depth changes by that edge's shift.", "The level (+1/−1) takes more than one electron at once (negative U), and there the charge 0 lies 0.32 eV higher by a hydrogen-like estimate.", "At a charge of +1, it has 1 Se at 1.51 Å, and one Ag atom has moved 0.8 Å away from it. At a charge of −1, it has 1 Ga at 1.61 Å and 1 Mg at 2.06 Å, and one Ga atom has moved 1.0 Å towards it."]}, "run_times": {"this_property": ["Our DFT code, r²SCAN single point, 2 runs (6 atoms): 11 s (64 k-points) and 38 s (243 k-points) on 4 vCPUs (Intel Xeon).", "Our DFT code, r²SCAN single point with band energies, 3 runs (6 atoms): from 9 s (135 k-points, bands at 4 k-points) to 66 s (144 k-points, bands at 283 k-points) on 4 vCPUs, summing to 85 s.", "Our DFT code, HSE06 single point with band energies (6 atoms, 135 k-points, bands at 2 k-points): 62 s on 16 vCPUs (AMD EPYC).", "Our DFT code, r²SCAN DFPT Γ-point phonons, permittivity and Born charges with their ground state (6 atoms, 144 k-points, further k-points of its own for the field's response): 1.7 min on 4 vCPUs (AMD EPYC 9R45).", "pydefect, finite-size charge corrections, 16 runs: 2 to 4 s each on 4 vCPUs (AMD EPYC), summing to 39 s.", "Its runs, timed or not, include those on the perfect crystal, and any on an element, but not those behind its hull of competing phases."]}}